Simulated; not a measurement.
{"formula": "VMnFe2", "space_group": "F-43m", "property": "optical response and colour of a metal", "method": {"name": "r²SCAN", "program": "dft", "known_error": "In our tests on 21 metals, its reflectance near 633 nm missed the measured one by 4 percentage points in the median, but by 19 to 28 in copper, TiN and AuAl₂, and in an earlier test by 38 in VN."}, "notes": ["The spectrum is that of independent particles, without local fields or spin–orbit coupling. The free electrons' damping isn't calculated, but taken as 0.1 eV. The transitions between bands are smeared by 0.1 eV, and their lifetimes, which would smooth peaks and dips, are left out.", "A reflectance is a flat surface's at normal incidence, and the colour is that of its mirror reflection in daylight. They and ε are means over polarisations. The film is free-standing and has that mean ε, and the sunlight is AM1.5G. The sphere is far smaller than the wavelength, and a value for a range is a mean over photon energy. The dip is the lowest clear local minimum from 390 to 750 nm, and its place is only rough.", "These are the figures of the magnetic order that is given, and can change much with that order. The plasma energy and colour can be far off if the moments are false.", "The lowest plasmon is taken as the first energy at which ε₁ rises through zero with an ε₂ under 2, or under 5 if that zero is sharp. The strongest peak of energy loss can lie far higher. Over 8 eV ε₁ often grazes zero, so the plasmon can be many eV wide, and another zero could have counted. Its energy hasn't been tested against measurement.", "The remaining notes are on the crystal's structure and ground state.", "r²SCAN puts the magnetic metals Cr, Fe and Co too low in energy beside many of their compounds, so one that has been made can seem unstable, most of all where that element is among its competing phases.", "r²SCAN can give a metal moments that are too large, or that the real one lacks, and can choose the wrong order."], "values": {"unscreened_plasma_energy_of_free_electrons_eV": 4.33, "lowest_plasmon_eV": 9.38, "interband_onset_eV": null, "reflectance_percent": {"450 nm": 53, "550 nm": 59, "633 nm": 57, "650 nm": 56}, "permittivity_at_633_nm": {"ε1": 6.1, "ε2": 29}, "dip_in_reflectance": {"wavelength_nm": 390, "reflectance_percent": 50}, "interband_ε2": {"0.5 eV": 50, "0.75 eV": 45, "1 eV": 34, "1.25 eV": 29, "1.5 eV": 29, "2 eV": 29, "3 eV": 19, "5 eV": 7.8}, "colour_CIELAB": {"L*": 81, "a*": -3, "b*": 4, "C*": 5}, "sunlight_absorbed_by_an_opaque_piece_percent": 41, "daylight_through_a_10_nm_film_percent": 15, "absorption_of_a_small_sphere_in_water_um2_per_um3": {"400 to 700 nm": 11, "700 to 1350 nm": 4.3}, "mean_interband_ε2_from_800_to_2500_nm": 37}, "structure": {"cell": {"a": 5.817}, "sites": [["V", "4a", 0, 0, 0], ["Mn", "4c", 0.25, 0.25, 0.25], ["Fe", "4b", 0.5, 0.5, 0.5], ["Fe", "4d", 0.75, 0.75, 0.75]], "relaxed_in": "r²SCAN", "starting_structure": "a calculated one from the Open Quantum Materials Database"}, "ground_state": {"method": "r²SCAN", "program": "dft", "energy_above_hull_meV_per_atom": 63, "magnetic_order": "ferrimagnetic"}, "notes_on_the_results": {"notes": ["The mean ε₁ first rises through zero at 0.95 eV, but with an ε₂ of 37 that is too damped to count as a plasmon. The lowest zero that is sharp, or has little loss, is the plasmon at 9.38 eV.", "Up to 8 eV, the mean ε₂ of the transitions between bands has local peaks of 50 at 0.6 eV and 24 at 3.4 eV. It is already over 1 at 0.3 eV, the lowest energy that is looked at, so no onset is given. A clear window, in which it stays under 1 just above the plasmon, is looked for only where the plasmon lies under 5 eV.", "Between 0.5 and 5 eV, a small sphere of it in water absorbs with its most prominent peak at 3.12 eV, where its cross-section for each volume is 17 μm² per μm³ and ε is 1.9 + 18i. By 5 eV that cross-section has risen further, to 57. The sphere's plasmon needs ε₁ near −3.5 and a small ε₂."]}, "run_times": {"this_property": ["r²SCAN single point with independent-particle optics (4 atoms, 16×16×16 k-mesh, 70 bands, k·p interpolation between the k-points, spin-polarised): 3.0 min on 4 vCPUs (Intel Xeon)."]}}